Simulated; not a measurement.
{"formula": "La0.733Y0.267Ir3B2", "space_group": "P6/mmm", "property": "random alloy", "of": {"alloy": "La1-xYxIr3B2", "x": 0.267}, "method": {"name": "r²SCAN on a special quasirandom cell of 90 atoms, at 0 K and without the entropy of mixing", "program": "The DFT code, and icet 4.0 for the arrangement", "known_error": "We have no test on such alloys, and in our tests on eight alloys of two metals, the mixing energy missed the measured or fitted one by 17 meV per atom on average, and by 48 in Cu–Au."}, "notes": ["In our tests two codes' mixing energies differed by up to 1.3 meV per atom, which here would be 0.04 eV in the interaction parameter.", "Neither end member was found to have moments, and the cell was calculated without spin.", "The cell holds only 4 Y atoms, so it is a rough stand-in for a random alloy.", "The distances are means over each shared site's 20 nearest atoms."], "structure": {"cell": {"a": 5.529, "c": 3.118}, "sites": [[{"La": 0.733, "Y": 0.267}, "1a", 0, 0, 0], ["Ir", "3g", 0.5, 0, 0.5], ["B", "2c", "1/3", "2/3", 0]], "relaxed_in": "r²SCAN", "starting_structure": "one between the relaxed LaIr3B2 and YIr3B2, both begun in the structure of LaIr3B2, which is a measured one from the Crystallography Open Database"}, "values": {"mixing_energy_meV_per_atom": 3.9, "interaction_parameter_eV_per_shared_site": 0.119, "formation_energy_eV_per_atom": -0.716, "density_g_per_cm3": 14.56, "volume_Å3_per_atom": 13.76, "volume_above_vegards_law_percent": 0.1, "mean_nearest_neighbour_distances_Å": {"La–La": 3.11, "La–Y": 3.13, "La–Ir": 3.18, "La–B": 3.19, "Y–Y": 3.11, "Y–Ir": 3.15, "Y–B": 3.19}}, "ground_state": {"method": "r²SCAN", "program": "dft", "energy_above_hull_meV_per_atom": 41}, "notes_on_the_results": {"notes": ["Among measured and predicted phases the hull is of La2Ir5B4 (Fmmm), La2Ir9B6 (P6/mmm), Y2Ir5B2 (R-3m) and Y3Ir8B6 (Fmmm), and lies 37 meV per atom below the end members in this structure, from which the mixing energy is taken.", "The mixing energy takes the end members on the cell's own k-points, and would be 4.2 meV per atom with them on their usual meshes. In our tests on small cells of metals, the k-points left errors of up to 4 meV per atom in the mixing energy.", "The structure is the supercell's average, in LaIr3B2's symmetry, and the atoms lie up to 0.05 Å from its sites. A learned potential took the relaxation's first steps, and DFT finished it.", "The formation energy is relative to double hcp La, hcp Y (ferromagnetic in r²SCAN, unlike the real metal; the moments lower that metal by about 40 meV per Y atom), fcc Ir and α-rhombohedral B."]}, "run_times": {"this_property": ["r²SCAN single point, 5 runs (6 atoms): from 5 s (539 k-points, light settings) to 11 s (1,296 k-points) on 4 vCPUs (AMD EPYC), summing to 39 s.", "r²SCAN relaxation, 3 runs (6 atoms): from 8 s (1,296 k-points, 7 steps) to 10 s (588 k-points, spin-polarised, 8 steps) on 16 vCPUs (AMD EPYC), summing to 27 s.", "r²SCAN single point with band energies (6 atoms, 637 k-points, bands at 223 k-points): 12 s on 4 vCPUs (AMD EPYC).", "r²SCAN single point with density of states (6 atoms, 270 k-points, 2,160-point k-mesh for the density of states): 10 s on 4 vCPUs (AMD EPYC).", "r²SCAN+SOC single point with density of states (6 atoms, 270 k-points, 2,160-point k-mesh for the density of states): 8 s on 16 vCPUs (AMD EPYC).", "The learned potential PET-MAD, first guess at the structure, which DFT may not use (6 atoms): 10 s on 4 vCPUs (Intel Xeon).", "r²SCAN single point, 5 runs (6 atoms): from 6 s (539 k-points, light settings) to 11 s (1,296 k-points) on 4 vCPUs (AMD EPYC), summing to 41 s.", "r²SCAN single point, 3 runs: from 19 s (6 atoms, 1,440 k-points) to 5.7 min (90 atoms, 96 k-points) on 16 vCPUs (AMD EPYC), summing to 6.3 min.", "r²SCAN relaxation, 3 runs: from 13 s (6 atoms, 637 k-points, spin-polarised, 8 steps) to 5.5 min (90 atoms, 48 k-points, 5 steps) on 16 vCPUs (AMD EPYC), summing to 6.2 min.", "r²SCAN single point with band energies (6 atoms, 637 k-points, bands at 223 k-points): 9 s on 4 vCPUs (AMD EPYC).", "The learned potential PET-MAD, relaxations of the shaken end members, with the choice of their supercell (90 atoms): 31 s on 4 vCPUs (Intel Xeon).", "icet and the learned potential PET-MAD, search for a special quasirandom structure, and its relaxation to start DFT from (90 atoms): 45 s on 4 vCPUs (Intel Xeon).", "Together these used 3.7 vCPU-hours.", "Of these, the runs added for a random alloy's supercell (methods run: r²SCAN, a learned potential) used 3.7 vCPU-hours.", "A calculation may also rest on runs that weren't added for it.", "Its runs, timed or not, include those on its pure end members."]}}